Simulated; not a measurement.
{"step": "MoOCl4* → MoOCl3* + Cl*", "covered_by": "CH3*, 8 in the cell, or 7.2 a nm²", "face": "Mo(321)", "about": "Part of a network of reactions for the thermal atomic layer deposition of Mo on itself. The slab was cut from the crystal at rev-vdW-DF2's lattice (a = 3.149 Å), and is 8.2 Å thick, with its lowest 45% of atoms held. It has narrow (110) terraces, between close-packed steps. In rev-vdW-DF2's tests of this slab with Cl, CO and an adatom, a finer k-mesh than the energies' moved an energy of adsorption by up to 0.02 eV (0.9%), a wider cell (where the site was the same) by 0.010 eV (0.5%), and more held layers by 0.007 eV (0.4%), where the percentages are of those energies' mean size.", "method": "Plane-wave PAW DFT in our DFT code. rev-vdW-DF2 made the structures and vibrations, from starts that learned potentials proposed, and r²SCAN+rVV10, optB88-vdW and RPBE are single points on those structures. optB88-vdW is close kin to rev-vdW-DF2, so their agreement shows little. RPBE has no dispersion, so it binds large fragments too weakly, to the slab and to each other. A star marks what is adsorbed. Energies are electronic, with no zero-point energy unless they say so. PET-MAD ran with D3 dispersion. The slab is Mo66, with its lowest 30 atoms held, in a cell of 1.11 nm² by 25 Å, with a dipole correction. Its k-mesh is 2×2 shifted for structures and 3×3 for energies, which are extrapolated from a Gaussian smearing of 0.2 eV. Each energy had a search for lower electronic states. rev-vdW-DF2's also tested for a magnet, and the other methods have spin only where it found one. In a bond or a structure the slab's atoms are marked (s) and the layer's (l), and z is from the slab's highest atom under the layer alone. Atoms count as bonded within 1.22 times the sum of their covalent radii plus 0.1 Å, and hollows of different stacking aren't told apart. Wavenumbers are with the slab held still, so by the reduced mass the stretch of a bond to one of its atoms is too low, by up to about half where that atom is much the lighter. The layer is held still too, so the stretch of a heavy atom's bond to one of its light atoms can be several times too low. The layer's copies are spectators, and whatever the equation names is added to them. Every structure has that same count, which stay whole on the slab but are arranged anew, and its energy is taken against the layer alone, as its own search arranged it, which needn't be the lowest way. What is added can squeeze the spectators into the rest of a small cell, which can cost more than on a wide face at this coverage. Only a metal atom that is added, bare or in a complex, may bond to spectators, and not if one of its ligands is their like. Any other bond to one counts as another species, and so as another step. Whether such a layer would form, or last at a process's temperature, isn't tested here. Each reactant and product is at its lowest found, in a cell of its own with the whole layer. But MoOCl4* was sought by landing the free molecule, so a lower form may lie behind a barrier. A path may pass through such a form, and the values still count from the given one.", "the_layer_alone_in_rev-vdW-DF2": {"copies_by_their_bonds": {"C to 2 Mo": 6, "C to 3 Mo": 2}}, "search": "The learned potential PET-MAD began 18 scans and 40 guesses with the bonds half made, tried tops in 64 further arrangements of the spectators, and refined the lowest. DFT tried 2 of its lowest paths, and a lower one may exist. Moves between sites, of the spectators too, are taken to be faster than the step.", "known_errors": ["Against 15 barriers of small molecules on Ru, Rh, Ir and NiAl, derived from measurements (three are those of functionals that match molecular beams, one of them RPBE), the mean absolute error was 0.41 eV (46% of the mean size) in rev-vdW-DF2, 0.50 (55%) in r²SCAN+rVV10, 0.35 (39%) in optB88-vdW and 0.16 (18%) in RPBE. On average rev-vdW-DF2 put the 7 from the gas 0.56 eV (77%) too low, the 5 splittings on the surface 0.29 eV (31%) too low and the 3 recombinations 0.28 eV (22%) too high. In rev-vdW-DF2, 29 differences between them of over 0.2 eV (0.87 on average) were 58% off, and 86% had the right sign. So rev-vdW-DF2 missed our pass mark (0.2 eV and 25%, with differences under 50% off and 85% right in sign). RPBE met it. Trends between faces are barely tested. No measured case had a halogen, a precursor or a large ligand, or was on Mo or a silicide.", "In all 26 whole reactions that were checked against tabulated enthalpies (of metal halides, carbonyls and RuO₄), all four methods put the way from the gaseous precursor to the film too far uphill, by a mean 1.6 to 1.9 eV a molecule (47% to 57% of the mean size). Their spread doesn't show this error, and how it's shared among the steps is unknown.", "That check is of clean faces. Among spectators only two values were checked, water's binding among O on Ru and CO's barrier to burning among O on Rh (with 0.44 of a layer, against the measured 0.5), and the mean absolute error was 0.18 eV (20% of the mean size) in rev-vdW-DF2, 0.33 (37%) in r²SCAN+rVV10, 0.18 (21%) in optB88-vdW and 0.27 (30%) in RPBE. These are too few for a pass.", "A lower arrangement may exist. A fragment that is no step's reactant has seldom had such a start.", "Of 161 random states and tops on covered faces, a search twice as long from another seed found one lower by over 0.1 eV for 29 (18%), by 1.12 eV at most, and only a higher one for 25. It found one for 1 of the 2 that had none.", "In 14 random cases with no spin in the narrower cells, VASP's r²SCAN+rVV10 gave the saddles' heights over their two ends within 0.008 eV of this program's on average (1.0% of their mean size), and 0.04 eV at worst."], "outcome": "The top is a saddle that was converged on DFT's forces, with a negative curvature along its mode. DFT relaxations from its two sides gave the structures before and after it. Those could stop at 0.05 eV/Å, so either may be a shelf and no true minimum.", "top_above_the_reactants_eV": {"covered": {"rev-vdW-DF2": 0.3, "r²SCAN+rVV10": 0.3, "optB88-vdW": 0.28, "RPBE": 0.33, "range": "0.05 eV, 17% of their mean size (0.02 eV without RPBE)"}, "clean": {"rev-vdW-DF2": 0.08, "r²SCAN+rVV10": 0.06, "optB88-vdW": 0.08, "RPBE": 0.05}}, "top_above_the_free_molecule_eV": {"covered": {"rev-vdW-DF2": -3.0, "r²SCAN+rVV10": -3.5, "optB88-vdW": -2.76, "RPBE": 0.51, "range": "4.01 eV, 164% of their mean size (0.74 eV without RPBE)", "signs": "differ, but only by RPBE's"}, "clean": {"rev-vdW-DF2": -6.79, "r²SCAN+rVV10": -7.53, "optB88-vdW": -6.72, "RPBE": -4.6}}, "rise_of_the_top_from_the_clean_face_eV": {"rev-vdW-DF2": 3.79, "r²SCAN+rVV10": 4.03, "optB88-vdW": 3.96, "RPBE": 5.1, "range": "1.31 eV, 31% of their mean size (0.24 eV without RPBE)", "signs": "agree"}, "rates": {"about": "By transition-state theory, at kT/h over the highest in free energy of the top and the two sides, with no tunnelling, diffusion or count of equivalent paths. Where two fragments meet, a constant is per site, and is to be multiplied by both coverages. The adsorbate's atoms vibrate harmonically on a rigid slab, with imaginary modes and those under 50 cm⁻¹ raised to that, which understates the entropy of what is loosely bound. They leave out the layer's own vibrations and the entropy of its arrangements. The products apart have no energy here, so no rise to them is counted.", "°C": [200, 300, 400], "forward": {"rev-vdW-DF2_zero_point_change_to_the_top_eV": -0.02, "rev-vdW-DF2_prefactor_over_the_top_at_300_°C_per_s": "8.1e+12", "log10_rate_constant_per_s": {"rev-vdW-DF2": [9.8, 10.4, 10.8], "r²SCAN+rVV10": [9.8, 10.4, 10.8], "optB88-vdW": [10.1, 10.6, 11.0], "RPBE": [9.6, 10.2, 10.6], "range": [0.5, 0.4, 0.4], "range_without_RPBE": [0.3, 0.2, 0.2]}}, "from_the_gas": {"about": "Of an ideal gas that is trapped at every collision, and then either leaves or takes this step, on 15 sites a nm². It assumes a free way to where the path begins, which may be a ready hole in the layer, so the real chance may be orders of magnitude lower.", "collisions_per_site_and_s_at_10_Pa": [5100.0, 4600.0, 4300.0], "log10_chance_per_collision_if_the_way_in_is_free": {"rev-vdW-DF2": [0.0, 0.0, 0.0], "r²SCAN+rVV10": [0.0, 0.0, 0.0], "optB88-vdW": [0.0, 0.0, 0.0], "RPBE": [-12.5, -11.3, -10.5], "range": [12.5, 11.3, 10.5], "range_without_RPBE": [0.0, 0.0, 0.0]}}}, "in_rev-vdW-DF2": {"apart": {"MoOCl4*": "Mo to 4 Mo; Cl to 1 Mo; Cl to 3 Mo; Cl to 2 Mo; O to 3 Mo"}, "along_the_path": {"before": {"eV_against_the_top_on_the_structures_mesh": -0.3, "parting_Mo1–Cl3_Å": 2.44, "bonded": "Mo to 4 Mo; Cl to 1 Mo; Cl to 3 Mo; Cl to 2 Mo; O to 3 Mo"}, "top": {"eV_against_the_top_on_the_structures_mesh": 0.0, "parting_Mo1–Cl3_Å": 2.95, "bonded": "Mo to 5 Mo; Cl to 2 Mo (×2); Cl to 3 Mo; O to 3 Mo"}, "after": {"eV_against_the_top_on_the_structures_mesh": -0.04, "parting_Mo1–Cl3_Å": 3.38, "bonded": "Mo to 5 Mo; Cl to 2 Mo (×2); Cl to 3 Mo; O to 3 Mo"}}, "at_the_top": {"bonds_to_the_slab_Å": {"Mo1–Mo(s)": [2.54, 2.79, 3.02, 3.04, 3.15], "Cl2–Mo(s)": [2.56, 2.85], "Cl3–Mo(s)": [2.48, 2.68, 2.93], "Cl5–Mo(s)": [2.48, 2.55], "O6–Mo(s)": [1.98, 2.12, 2.18]}, "own_bonds_Å": {"Mo1–Cl2": 2.49, "Mo1–Cl3": 2.95, "Mo1–Cl4": 2.43, "Mo1–Cl5": 2.45, "Mo1–O6": 1.93}, "bader_charge_e": -2.28, "bader_charges_e": {"Mo1": 1.09, "Cl2": -0.56, "Cl3": -0.57, "Cl4": -0.59, "Cl5": -0.51, "O6": -1.13}, "work_function_eV": {"the_layer_alone": 3.82, "with_it": 4.67}, "wavenumbers_cm-1": "21 52 101 125 144 155 162 174 199 213 243 245 265 289 295 326 398 709", "to_the_nearest_spectators_Å": ["Cl3–H(l) 2.41", "Cl4–H(l) 2.54", "O6–C(l) 2.78"], "structure_Å": "Mo1 0.00 0.00 1.03; Cl2 1.05 -2.07 1.94; Cl3 2.87 0.59 1.37; Cl4 0.08 1.19 3.15; Cl5 -1.89 -1.11 2.14; O6 0.25 1.69 0.12; Mo(s) 1.10 -1.08 -1.58; Mo(s) -0.86 0.76 -1.51; Mo(s) 2.11 1.40 -0.85; Mo(s) -1.05 -2.08 0.02; Mo(s) -2.86 0.05 0.09; Mo(s) 1.12 -3.74 0.00; Mo(s) 4.09 -0.42 -0.80; Mo(s) 5.05 1.94 -0.05; Mo(s) 0.11 3.41 -0.84; H(l) 3.92 -1.58 1.47; H(l) 0.70 3.37 2.01; C(l) -1.79 3.54 0.53"}}, "notes": ["In RPBE the reactant lies above the free molecule at this structure, so barriers and rates from that state mean little there."], "doubts": ["The barrier to getting through the layer from the gas has no estimate here, and may be what limits this step.", "Some of these results are doubtful; see the notes after them."], "notes_on_the_results": {"doubts": ["On PET-MAD 50 of 64 starts of MoOCl4* on the clean face broke up, so it may split as it lands. Its state is only the lowest that stayed whole.", "On a rigid slab the saddle has no imaginary mode, so its lowest one is left out of the rates."]}, "run_times": ["a search for a fragment's layers with the learned potential PET-MAD (138 atoms): 4,027 s on 16 vCPUs (AMD EPYC).", "anneals by molecular dynamics, and relaxations with a learned potential, and not DFT (98 atoms): 57 s on one shared H100.", "relaxations with a learned potential, and not DFT (98 atoms): 3 s on one shared H100.", "rev-vdW-DF2 relaxation of a slab in our DFT code, 5 runs (98 atoms): 101 to 461 s each on 16 vCPUs (AMD EPYC, Intel Xeon).", "rev-vdW-DF2 single point on a slab in our DFT code, with a search for lower electronic states, 3 runs (98 to 104 atoms): 35 to 423 s each on 16 vCPUs (AMD EPYC).", "a search for a fragment's poses with the learned potential PET-MAD (72 atoms): 441 s on 16 vCPUs (AMD EPYC).", "a search for a step's saddles with the learned potential PET-MAD, 2 runs (72 to 104 atoms): 631 to 1,575 s each on 16 vCPUs (AMD EPYC, Intel Xeon).", "a search for a fragment's poses among spectators with the learned potential PET-MAD (104 atoms): 1,434 s on 16 vCPUs (AMD EPYC).", "rev-vdW-DF2 search for a saddle and its ends in our DFT code, with the learned potential PET-MAD choosing the steps (104 atoms): 932 s on 16 vCPUs (AMD EPYC).", "r²SCAN+rVV10 single point on a slab in our DFT code, with a search for lower electronic states, 2 runs (98 to 104 atoms): 221 to 451 s each on 16 vCPUs (AMD EPYC, Intel Xeon).", "optB88-vdW single point on a slab in our DFT code, with a search for lower electronic states, 2 runs (98 to 104 atoms): 76 to 98 s each on 16 vCPUs (AMD EPYC).", "RPBE single point on a slab in our DFT code, with a search for lower electronic states, 2 runs (98 to 104 atoms): 76 to 78 s each on 16 vCPUs (AMD EPYC).", "rev-vdW-DF2 force constants of an adsorbate by finite differences in our DFT code (104 atoms): 510 s on 16 vCPUs (AMD EPYC)."]}